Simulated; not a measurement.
{"formula": "BaTiSi2O7", "space_group": "C2", "property": "electric field gradients and quadrupole couplings", "method": {"name": "r²SCAN", "program": "dft", "known_error": "In our tests on 74 crystals, 83 quadrupole couplings of various elements lay typically 10% from the measured ones, and within 25% four times in five, though small ones can be far off."}, "notes": ["The gradients are for atoms at rest. Vzz is the tensor's principal value of largest size. A coupling is the size of eQVzz/h, for the isotope's tabulated quadrupole moment Q (Stone, IAEA, INDC(NDS)-0833, 2021). A site's number counts its element's sites in the structure's order.", "The remaining notes are on the crystal's structure and ground state.", "The gap in r²SCAN is typically 20 to 30% too narrow, by our tests."], "caution": "Some of these results are doubtful; see the notes after them.", "structure": {"cell": {"a": 7.015, "b": 8.455, "c": 4.662, "beta": 97.37}, "sites": [["Ba", "2a", 0, 0, 0], ["Ti", "2a", 0, 0.5847, 0], ["Si", "4c", 0.2105, 0.2653, 0.4322], ["O", "2b", 0, 0.189, 0.5], ["O", "4c", 0.1492, 0.7656, 0.2699], ["O", "4c", 0.1551, 0.4267, 0.2414], ["O", "4c", 0.1957, 0.6357, 0.7728]], "relaxed_in": "r²SCAN", "starting_structure": "a calculated one from the Alexandria database"}, "values": {"sites": {"Ba": {"Vzz_1e21_V_per_m2": -17.8, "asymmetry": 0.92, "isotope": "137Ba", "quadrupole_coupling_size_MHz": 101, "highest_NQR_line_MHz": 57.4}, "Ti": {"Vzz_1e21_V_per_m2": -6.66, "asymmetry": 0.21, "Vzz_axis": "at 13° to its shortest bond (to O)", "isotope": "49Ti", "quadrupole_coupling_size_MHz": 39.8, "highest_NQR_line_MHz": 8.48}, "Si": {"Vzz_1e21_V_per_m2": -3.84, "asymmetry": 0.54}, "O1": {"Vzz_1e21_V_per_m2": 8.34, "asymmetry": 0.39, "isotope": "17O", "quadrupole_coupling_size_MHz": 5.16, "highest_NQR_line_MHz": 1.51}, "O2": {"Vzz_1e21_V_per_m2": 7.61, "asymmetry": 0.48, "isotope": "17O", "quadrupole_coupling_size_MHz": 4.71, "highest_NQR_line_MHz": 1.36}, "O3": {"Vzz_1e21_V_per_m2": 7.27, "asymmetry": 0.19, "isotope": "17O", "quadrupole_coupling_size_MHz": 4.5, "highest_NQR_line_MHz": 1.34}, "O4": {"Vzz_1e21_V_per_m2": 6.5, "asymmetry": 0.39, "isotope": "17O", "quadrupole_coupling_size_MHz": 4.03, "highest_NQR_line_MHz": 1.17}}}, "ground_state": {"method": "r²SCAN", "program": "dft", "energy_above_hull_meV_per_atom": 142, "magnetic_order": "none"}, "notes_on_the_results": {"notes": ["Where the asymmetry is near 1, Vzz's sign and axis say little.", "The remaining notes are on the crystal's structure and ground state.", "Another structure of this formula, in space group P-1, lies 118 meV per atom below the crystal."]}, "run_times": {"this_property": ["r²SCAN single point with electric field gradients (11 atoms, 288 k-points): 24 s on 4 vCPUs (Intel Xeon)."]}}